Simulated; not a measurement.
{"formula": "SrAl2O(BO3)2", "space_group": "R-3c", "property": "Bader charges", "method": {"name": "r²SCAN, with Bader's analysis of the density", "program": "our DFT code", "known_error": "In our tests on over 100 crystals, our DFT code's and VASP's mean charges of an element differed by 0.01 e in the median, and by about 0.3 e at most, in perchlorates, where our DFT code's match a calculation with all the electrons."}, "notes": ["A Bader charge is not an oxidation state: in a salt it's usually smaller, and in an alloy it also counts how the atoms share the space.", "Our own script averages the atoms' charges, and gives any maximum of the density on a bond between two like atoms of a non-metal or metalloid to those atoms.", "The remaining notes are on the crystal's structure and ground state.", "The gap in r²SCAN is typically 20 to 30% too narrow, by our tests."], "structure": {"cell": {"a": 4.915, "c": 47.997}, "sites": [["Sr", "6b", 0, 0, 0], ["Al", "12c", 0, 0, 0.215], ["B", "12c", 0, 0, 0.1327], ["O", "6a", 0, 0, 0.25], ["O", "36f", 0.0293, 0.4229, 0.0327]], "relaxed_in": "r²SCAN", "starting_structure": "a measured one from the Crystallography Open Database"}, "values": {"mean_charges_e": {"Sr": 1.69, "Al": 2.58, "B": 2.43, "O": -1.67}, "mean_basin_volumes_Å3": {"Sr": 16.8, "Al": 3.6, "B": 1.6, "O": 18.3}}, "ground_state": {"method": "r²SCAN", "program": "our DFT code", "energy_above_hull_meV_per_atom": 22, "magnetic_order": "none"}, "notes_on_the_results": {"notes": ["The basins leave out 7% of the cell, where the density is under 0.001 electrons per bohr³."]}, "run_times": {"this_property": ["Our DFT code, r²SCAN single point with Bader charges (24 atoms, 128 k-points): 21 s on 4 vCPUs (AMD EPYC)."]}}